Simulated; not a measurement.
{"formula": "NdN", "space_group": "Fm-3m", "property": "relaxed structure and ground state", "method": {"name": "rev-vdW-DF2", "program": "VASP 6.6.1", "in_general": "The crystal is relaxed with density functional theory in VASP, a plane-wave PAW code, using rev-vdW-DF2, a nonlocal van der Waals functional, with spin. DFT starts from a learned potential's guess (PET-MAD or PET-OMat) where that lies near the starting structure, and from the starting structure too where the guess goes far. A few collinear magnetic orders are tried wherever a moment survives, and the relaxation keeps the starting symmetry unless such an order lowers it. All this is at 0 K, for perfectly ordered crystals, without zero-point energy, spin–orbit coupling or a Hubbard U. VASP gives the energies, forces and stresses, and our own optimiser moves the atoms and the cell, with the stress corrected for the finite cutoff.", "caveats": ["Holding 4f in the core can leave false steps in formation energy against La and Lu, which keep it in the valence. We haven't measured them in rev-vdW-DF2. A frozen 4f shell overstates the lanthanides' contraction. In our r²SCAN tests against measured cells, insulators' volumes were typically 2% too large with Pr or Nd and 1 to 2% too small with Dy to Tm, against 0.5% too large with Y, La or Lu.", "Our PAW files hold the 4f electrons of Nd in the core, as those of a trivalent ion, so its 4f moments and levels are left out unless a method treats that shell by name."]}, "notes": ["Nd is calculated as trivalent, with its 4f electrons held in the core, so their moment and levels are left out.", "Holding 4f in the core can leave false steps in formation energy against La and Lu, which keep it in the valence. We haven't measured them in rev-vdW-DF2. A frozen 4f shell overstates the lanthanides' contraction. In our r²SCAN tests against measured cells, insulators' volumes were typically 2% too large with Pr or Nd and 1 to 2% too small with Dy to Tm, against 0.5% too large with Y, La or Lu."], "values": {"volume_Å3_per_atom": 16.96, "density_g_per_cm3": 7.75, "formation_energy_eV_per_atom": -1.529, "band_gap_eV": 0.0, "magnetic_order_without_4f_moments": "none"}, "structure": {"cell": {"a": 5.139}, "sites": [["Nd", "4a", 0, 0, 0], ["N", "4b", 0.5, 0.5, 0.5]], "relaxed_in": "rev-vdW-DF2", "starting_structure": "a measured one from the Crystallography Open Database", "before_relaxation": {"space_group": "Fm-3m", "cell": {"a": 5.132}, "sites": [["Nd", "4a", 0, 0, 0], ["N", "4b", 0.5, 0.5, 0.5]]}}, "measured": ["Measured at an unlisted temperature: a = 5.132 Å (Monatshefte für Chemie 111, 945, 1980; COD 1537963). The relaxed volume is 0.4% larger."], "notes_on_the_results": {"notes": ["Relaxed NdN: space group Fm-3m, 2 atoms in the primitive cell, 16.96 Å³ per atom, 7.75 g/cm³", "Neighbours: Nd has 6 N at 2.57 Å and 12 Nd at 3.63 Å [NdN₆ octahedron]. N has 6 Nd at 2.57 Å.", "Formation energy: −1.529 eV per atom, from double hcp Nd (space group P6_3/mmc) and N₂ molecules.", "Magnetism: no moments. No lower state came from starting with parallel spins. Nd's 4f moment is left out, since its 4f electrons are held in the core.", "Band gap (rev-vdW-DF2): none, as the valence and conduction bands overlap, by at least 0.09 eV. The density of states at the Fermi level, averaged over about 0.1 eV, is 0.03 per eV per atom."]}, "run_times": {"this_calculation": ["VASP, rev-vdW-DF2 single point, 3 runs (2 atoms, light settings): from 12 s (11×11×11 k-mesh) to 17 s (11×11×11 k-mesh, spin-polarised) on 16 vCPUs (AMD EPYC), summing to 43 s.", "The learned potential PET-OMat, finite-difference Hessian to precondition DFT's relaxation, 2 runs (2 atoms): 11 to 12 s each on 4 vCPUs (AMD EPYC).", "VASP, rev-vdW-DF2 relaxation, 2 runs (2 atoms, 3 steps): 29 s (11×11×11 k-mesh) and 44 s (15×15×15 k-mesh) on 16 vCPUs (AMD EPYC).", "VASP, rev-vdW-DF2 single point with band energies (2 atoms, 11×11×11 k-mesh, bands at 491 k-points): 35 s on 16 vCPUs (AMD EPYC).", "Together these used 42 vCPU-minutes."]}}